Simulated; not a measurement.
{"formula": "SnP4O11", "space_group": "Cmce", "property": "relaxed structure and formation energy", "method": {"name": "r²SCAN", "program": "dft", "known_error": "On oxides and halides in our tests, it missed measured formation enthalpies by 0.07 eV per atom and volumes by 1% on average. Its competing phases and elements may have used any of our builds. Put on one zero, their energies agreed within 0.13 meV per atom in nine of ten, but about one magnetic run in fifty ended in another state."}, "notes": ["The values with spin–orbit coupling rest on a further run, with no atom moved. All the others leave it out.", "The hull is built from a list of measured and predicted phases of these elements, in the same method. Most of those were relaxed by a learned potential and then loosely by DFT, which in a few left the potential's cell as it was.", "A label such as P1 counts that element's sites, in the structure's order.", "The formation energy is relative to grey Sn, black P (measured enthalpies usually start from red P or else from white P, which lies higher) and O₂ molecules.", "The gap in r²SCAN is typically 20 to 30% too narrow, by our tests."], "values": {"formation_energy_eV_per_atom": -2.115, "energy_above_hull_meV_per_atom": 25, "cohesive_energy_eV_per_atom": 5.12, "band_gap_eV": 5.03, "gap_is_direct": true, "least_direct_gap_eV": 5.03, "density_g_per_cm3": 2.8, "volume_Å3_per_atom": 15.53, "magnetic_order": "none", "formation_energy_with_spin_orbit_eV_per_atom": -2.113, "band_gap_with_spin_orbit_eV": 5.0, "least_direct_gap_with_spin_orbit_eV": 5.0, "dimensions_of_bonding": 3, "is_polar": false, "nearest_neighbours_Å": {"P–O": 1.46, "Sn–O": 2.21}, "neighbours": {"Sn": "6 O (5 at 2.21 to 2.46 and 1 at 2.87 Å)", "P1, P2 and P3": "4 O at 1.46 to 1.64 Å", "O1, O4 and O7": "2 P at 1.56 to 1.64 Å (129 to 136° apart)", "O2": "1 P at 1.46 Å and 1 Sn at 2.87 Å (P–O–Sn 137°)", "O3, O5 and O6": "1 P at 1.46 to 1.48 Å and 1 Sn at 2.21 to 2.46 Å (P–O–Sn 151 to 165°)"}, "lowest_mixture_of_other_formulas": [{"formula": "SnP2O7", "space_group": "P-1", "share_of_atoms": 0.625, "formation_energy_eV_per_atom": -2.238, "structure_is_from": "the Materials Project"}, {"formula": "P2O5", "space_group": "Pnma", "share_of_atoms": 0.35, "formation_energy_eV_per_atom": -2.118, "structure_is_from": "the Materials Project"}, {"formula": "P", "share_of_atoms": 0.025}], "energy_above_that_mixture_meV_per_atom": 25}, "structure": {"cell": {"a": 13.176, "b": 12.466, "c": 12.106}, "sites": [["Sn", "8f", 0, 0.2175, 0.0155], ["P", "8d", 0.2041, 0, 0], ["P", "8f", 0, 0.0601, 0.2708], ["P", "16g", 0.1642, 0.0837, 0.6718], ["O", "8e", 0.25, 0.3689, 0.25], ["O", "8f", 0, 0.0887, 0.3881], ["O", "8f", 0, 0.139, 0.1794], ["O", "16g", 0.095, 0.0215, 0.7555], ["O", "16g", 0.1159, 0.1703, 0.6101], ["O", "16g", 0.1524, 0.1046, 0.9951], ["O", "16g", 0.2157, 0.0074, 0.3967]], "relaxed_in": "r²SCAN", "before_relaxation": {"source": "a calculated one from the Materials Project", "space_group": "P2_1/c", "cell": {"a": 8.93, "b": 13.002, "c": 12.772, "beta": 133.71}, "sites": [["Sn", "4e", 0.007, 0.0321, 0.2299], ["P", "4e", 0.0012, 0.708, 0.9119], ["P", "4e", 0.3475, 0.1562, 0.6062], ["P", "4e", 0.3477, 0.6671, 0.226], ["P", "4e", 0.3685, 0.5038, 0.6723], ["O", "4e", 0.0035, 0.6015, 0.8722], ["O", "4e", 0.0318, 0.2001, 0.1713], ["O", "4e", 0.1644, 0.2175, 0.57], ["O", "4e", 0.2173, 0.7313, 0.0811], ["O", "4e", 0.2317, 0.6128, 0.2521], ["O", "4e", 0.2332, 0.5307, 0.6973], ["O", "4e", 0.2901, 0.0142, 0.0263], ["O", "4e", 0.2969, 0.0974, 0.4869], ["O", "4e", 0.4482, 0.0929, 0.7482], ["O", "4e", 0.4922, 0.5973, 0.2245], ["O", "4e", 0.4929, 0.7463, 0.8453]]}}, "notes_on_the_results": {"notes": ["DFT reaches this structure both by itself and after a learned potential has taken the relaxation's first steps. No distortion of lower symmetry was looked for, except any that an order of spins or orbitals brings, so the crystal may be unstable against one.", "The crystal's relaxation began in space group P2_1/c with 64 atoms in the primitive cell, and ended within 0.03 Å of the higher symmetry of space group Cmce.", "Through its 6 O, Sn shares corners with 6 P. Through their 4 O, P1 and P2 each share corners with 2 Sn and 2 P (P–O–P 129 to 130°). Through its 4 O, P3 shares corners with 1 Sn and 3 P (P–O–P 129 to 136°).", "Another structure of this formula, one from the Materials Project in space group P-1, lies 1 meV per atom above the crystal, which counts as a tie, and its volume is about 9% smaller.", "No moments survive from a start with parallel spins.", "The band gap is direct, at the zone-boundary point k = (1, 0, 0). Here k is in the reciprocal axes of the conventional cell."]}, "run_times": {"relaxation_and_ground_state": ["The learned potential PET-MAD, first guess at the structure, which DFT may not use (64 atoms): 39 s on 4 vCPUs (AMD EPYC).", "r²SCAN single point, 3 runs (64 atoms): from 12 s (8 k-points) to 23 s (12 k-points, spin-polarised) on 16 vCPUs (AMD EPYC), summing to 56 s.", "r²SCAN relaxation, 4 runs (64 atoms): from 13 s (8 k-points, 2 steps) to 50 s (12 k-points, 11 steps) on 16 vCPUs (AMD EPYC), summing to 2.1 min.", "r²SCAN single point with band energies, 2 runs (64 atoms, 12 k-points): 26 s (bands at 18 k-points) and 43 s (bands at 56 k-points) on 16 vCPUs (AMD EPYC).", "r²SCAN+SOC single point with band energies (64 atoms, 8 k-points, bands at 12 k-points): 63 s on 16 vCPUs (AMD EPYC).", "Together these used 87 vCPU-minutes."]}}